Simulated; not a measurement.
{"formula": "Ba2InSbSe5", "space_group": "Cmc2_1", "property": "Bader charges", "method": {"name": "r²SCAN+rVV10, with Bader's analysis of the density", "program": "our DFT code", "known_error": "In our tests on over 100 crystals, our DFT code's and VASP's mean charges of an element differed by 0.01 e in the median, and by about 0.3 e at most, in perchlorates, where our DFT code's match a calculation with all the electrons."}, "notes": ["Sites are numbered by element in the order of the structure's list, and are given only where an element's atoms differ by 0.05 e or more.", "A Bader charge is not an oxidation state: in a salt it's usually smaller, and in an alloy it also counts how the atoms share the space.", "Our own script averages the atoms' charges, and gives any maximum of the density on a bond between two like atoms of a non-metal or metalloid to those atoms.", "The values leave out spin–orbit coupling.", "The remaining notes are on the crystal's structure and ground state.", "Without spin–orbit coupling, a narrow gap in r²SCAN+rVV10 of a compound of Sb, Te, Hg or Tl can be too wide as well as too narrow."], "structure": {"cell": {"a": 4.304, "b": 19.022, "c": 13.157}, "sites": [["Ba", "4a", 0, 0.1134, 0], ["Ba", "4a", 0, 0.1297, 0.3788], ["In", "4a", 0, 0.4393, 0.2418], ["Sb", "4a", 0, 0.218, 0.6658], ["Se", "4a", 0, 0.0439, 0.6306], ["Se", "4a", 0, 0.2836, 0.0252], ["Se", "4a", 0, 0.3104, 0.3213], ["Se", "4a", 0, 0.3545, 0.687], ["Se", "4a", 0, 0.4963, 0.9121]], "relaxed_in": "r²SCAN+rVV10", "starting_structure": "a measured one from the Crystallography Open Database"}, "values": {"mean_charges_e": {"Ba": 1.46, "In": 1.1, "Sb": 1.03, "Se": -1.01}, "charges_of_unlike_sites_e": {"Se1": -0.88, "Se2": -0.99, "Se3": -0.98, "Se4": -1.07, "Se5": -1.12}, "mean_basin_volumes_Å3": {"Ba": 27.0, "In": 20.2, "Sb": 22.9, "Se": 34.4}}, "ground_state": {"method": "r²SCAN+rVV10", "program": "our DFT code", "energy_above_hull_meV_per_atom": 0, "magnetic_order": "none"}, "run_times": {"this_property": ["Our DFT code, r²SCAN+rVV10 single point with Bader charges (18 atoms, 80 k-points): 32 s on 16 vCPUs (AMD EPYC)."]}}